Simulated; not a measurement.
{"formula": "ScNi2Zn", "space_group": "I4/mmm", "property": "Bader charges", "method": {"name": "r²SCAN, with Bader's analysis of the density", "program": "our DFT code", "known_error": "In our tests on over 100 crystals, our DFT code's and VASP's mean charges of an element differed by 0.01 e in the median, and by about 0.3 e at most, in perchlorates, where our DFT code's match a calculation with all the electrons."}, "notes": ["A Bader charge is not an oxidation state: in a salt it's usually smaller, and in an alloy it also counts how the atoms share the space.", "Our own script averages the atoms' charges, and gives any maximum of the density on a bond between two like atoms of a non-metal or metalloid to those atoms.", "Electrons between the atoms, as in an electride, count as an atom's unless the density has a maximum there."], "structure": {"cell": {"a": 4.216, "c": 6.014}, "sites": [["Sc", "2a", 0, 0, 0], ["Ni", "4d", 0, 0.5, 0.25], ["Zn", "2b", 0, 0, 0.5]], "relaxed_in": "r²SCAN", "starting_structure": "a calculated one from the Alexandria database"}, "values": {"mean_charges_e": {"Sc": 1.52, "Ni": -0.72, "Zn": -0.08}, "mean_basin_volumes_Å3": {"Sc": 9.8, "Ni": 15.1, "Zn": 13.5}}, "ground_state": {"method": "r²SCAN", "program": "our DFT code", "energy_above_hull_meV_per_atom": 49, "magnetic_order": "none", "kind_of_order_is_decided_in_this_method": false}, "notes_on_the_results": {"notes": ["The remaining notes are on the crystal's structure and ground state.", "The crystal's structure is within 0.1 Å of space group Fm-3m.", "The crystal's relaxation began in space group Pmmn with 8 atoms in the primitive cell, and ended within 0.03 Å of the higher symmetry of space group I4/mmm."]}, "run_times": {"this_property": ["Our DFT code, r²SCAN single point with Bader charges (8 atoms, 768 k-points): 32 s on 4 vCPUs (Intel Xeon)."]}}